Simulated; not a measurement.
{"formula": "LaMg2InGa", "space_group": "I4mm", "property": "plasma frequency and Fermi velocity", "method": {"name": "r²SCAN", "program": "The DFT code and BoltzTraP2 26.3.1", "known_error": "In our tests on 28 metals, its plasma frequencies missed the measured ones by 13% in the median and were mostly too high, most of all in the magnets Fe and FeSn, at 1.7 and 2.6 times the measured."}, "notes": ["BoltzTraP2 interpolated the bands from 161 irreducible k-points. The sums over the Fermi surface are at 300 K, without spin–orbit coupling. The plasma frequency is Drude's, unscreened. All electrons are taken to have one mean free path λ, which isn't calculated. Correlations that make electrons heavier are left out."], "structure": {"cell": {"a": 4.508, "c": 12.17}, "sites": [["La", "2a", 0, 0, 0], ["Mg", "4b", 0, 0.5, 0.2332], ["In", "2a", 0, 0, 0.3835], ["Ga", "2a", 0, 0, 0.6]], "relaxed_in": "r²SCAN", "starting_structure": "a calculated one from the Open Quantum Materials Database"}, "values": {"plasma_frequency_eV": 3.49, "rms_fermi_velocity_1e5_m_per_s": 6.2, "resistivity_times_mean_free_path_1e-16_ohm_m2": 27.0, "lowest_plasma_frequency_eV": 2.61, "highest_plasma_frequency_eV": 3.86, "resistivity_times_mean_free_path_along_best_axis_1e-16_ohm_m2": 23.6, "resistivity_times_mean_free_path_along_worst_axis_1e-16_ohm_m2": 37.9}, "ground_state": {"method": "r²SCAN", "program": "dft", "energy_above_hull_meV_per_atom": 4, "magnetic_order": "none"}, "notes_on_the_results": {"notes": ["The plasma frequency is 3.86 eV in the ab plane and 2.61 along c, with a root mean square of 3.49. On their own k-mesh, these sums have 0.30 states per eV and atom at the Fermi level.", "The resistivity times λ is 23.6 × 10⁻¹⁶ Ω m² in the ab plane and 37.9 along c, with a harmonic mean of 27.0."]}, "run_times": {"this_property": ["r²SCAN single point with band energies, 3 runs (5 atoms, 400 k-points): from 14 s (bands at 65 k-points) to 25 s (bands at 320 k-points) on 4 vCPUs (AMD EPYC), summing to 58 s.", "BoltzTraP2, band interpolation and Boltzmann transport, 2 runs (5 atoms, 4 bands): 7 s (65 irreducible k-points) and 9 s (161 irreducible k-points) on 4 vCPUs (AMD EPYC).", "Together these used 4.9 vCPU-minutes."]}}